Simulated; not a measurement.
{"material": "amorphous Ti₆₈Bi₃₂ oxide", "nominal_atomic_percent": {"Bi": 11.27, "O": 64.79, "Ti": 23.94}, "how_its_cells_were_made": "The learned potential PET-MAD-S 1.6 cooled 6 melts of about 100 atoms (starting temperature 3400 to 3700 K) at 75 to 82 K/ps, with its pressure corrected to DFT's, to 45% of their starting temperature, and then to 300 K in a few ps. VASP, in r²SCAN+rVV10 without spin, then relaxed each glass's atoms and volume at 0 K. Springs kept the hot anions from pairing. So fast a quench leaves more disorder than a real glass has, and the composition may really crystallise or unmix.", "cell": "Number 1 of 5. One cell's values scatter about the glass's.", "atoms_in_the_cell": {"Bi": 12, "O": 66, "Ti": 24}, "structure": {"method": "A learned potential's quench, last relaxed in r²SCAN+rVV10 by our DFT code.", "cubic_cell_side_angstrom": 10.974, "positions_angstrom": {"Bi": [[3.3, 4.41, 1.3], [6.21, 1.94, 2.45], [5.29, 5.94, 7.34], [3.86, 2.78, 7.87], [9.98, 8.91, 8.94], [6.35, 5.68, 2.79], [8.76, 1.05, 7.12], [7.0, 4.12, 10.46], [10.55, 5.48, 3.49], [9.66, 5.05, 7.79], [0.5, 9.25, 1.55], [2.64, 0.5, 3.98]], "O": [[4.8, 1.24, 0.18], [7.43, 10.63, 1.84], [7.78, 3.04, 6.51], [6.5, 3.81, 3.98], [2.37, 2.38, 0.64], [10.6, 0.57, 5.25], [9.74, 1.6, 1.62], [0.29, 4.88, 6.42], [8.79, 9.24, 5.17], [5.95, 3.91, 1.4], [8.18, 9.66, 8.0], [4.02, 1.32, 6.2], [10.66, 10.97, 8.19], [5.87, 2.76, 9.1], [9.38, 10.35, 10.83], [10.78, 1.94, 10.27], [2.29, 0.8, 9.42], [5.95, 7.84, 9.0], [8.73, 5.36, 5.17], [3.03, 9.7, 7.81], [6.93, 6.22, 0.52], [10.13, 3.11, 4.66], [9.3, 5.26, 10.61], [0.31, 5.59, 9.09], [5.82, 9.55, 6.64], [10.2, 7.46, 4.28], [2.19, 3.45, 5.03], [4.56, 8.02, 3.35], [5.29, 5.32, 9.73], [2.08, 5.16, 10.66], [9.25, 7.12, 7.2], [3.44, 7.28, 9.82], [3.29, 5.13, 7.92], [1.7, 2.4, 7.39], [9.69, 10.46, 3.16], [4.14, 5.32, 3.8], [5.35, 0.21, 8.41], [3.87, 10.73, 2.34], [1.81, 7.54, 7.92], [1.35, 0.16, 1.01], [4.35, 6.39, 1.23], [6.32, 9.87, 4.1], [7.37, 1.9, 0.38], [3.52, 9.75, 10.87], [4.12, 2.4, 3.38], [5.75, 8.56, 0.81], [8.62, 8.02, 10.59], [2.47, 8.24, 1.92], [10.31, 2.53, 7.5], [3.59, 9.7, 5.32], [1.91, 5.58, 2.52], [8.15, 8.21, 2.19], [4.81, 3.93, 6.29], [2.06, 7.25, 4.77], [1.01, 8.88, 10.24], [1.15, 9.85, 3.62], [6.82, 7.33, 5.14], [0.75, 9.17, 6.21], [8.15, 1.8, 3.88], [0.83, 1.79, 3.07], [4.24, 7.4, 6.28], [0.2, 3.89, 1.26], [6.75, 10.28, 10.17], [8.21, 1.4, 9.15], [10.71, 6.66, 1.22], [8.62, 5.46, 2.41]], "Ti": [[3.0, 0.68, 0.11], [8.13, 3.53, 4.9], [2.94, 6.85, 3.29], [3.96, 3.71, 4.64], [9.95, 1.37, 3.58], [7.52, 9.33, 0.58], [5.25, 6.9, 10.67], [5.42, 8.55, 5.0], [4.31, 10.65, 6.88], [6.18, 1.17, 9.94], [6.47, 9.48, 8.45], [0.64, 1.43, 8.64], [2.38, 8.33, 6.28], [2.19, 6.05, 8.95], [0.18, 5.25, 0.1], [2.62, 8.92, 9.48], [0.62, 2.04, 1.26], [10.68, 9.72, 4.83], [0.61, 3.19, 6.0], [8.78, 6.6, 0.84], [9.12, 1.14, 10.81], [8.73, 7.3, 5.47], [4.14, 9.06, 1.73], [7.99, 9.62, 3.35]]}}, "density": {"method": "The volume that VASP's r²SCAN+rVV10 gave after the learned potential's quench.", "known_error": "It was 4% from the measured density (root mean square) in 45 oxide glasses and dense films.", "g_per_cm3": 5.92}, "thermal_conductivity": {"method": "Calculated by the harmonic theory of Allen and Feldman, in r²SCAN+rVV10 without spin, by our plane-wave PAW DFT code. That relaxed the cell's atoms again at its volume, to 0.003 eV/Å, and found its force constants by perturbation theory, at 500 eV and Γ. They were interpolated to 4×4×4 wavevectors, with the long-ranged forces of the Born charges. A mode's diffusivity sums its couplings to the others by the heat flux, and we gave that sum's delta function a Gaussian's standard deviation of 1.1 meV, which is four spacings of the lower half of the modes. The modes have Bose–Einstein statistics, and the structure is frozen at every temperature. Anharmonicity, the long free paths of sound waves, any electrons' heat and a film's interfaces are left out.", "known_error": "It usually reads low, and it failed its check on films. For about 55 bulk oxide glasses at room temperature, it gave a median 0.8 of the measured value, and 0.65 to 1.1 for eight in ten. About a quarter of those were measured as diffusivities, which we multiplied by our own heat capacities. For 19 oxide and nitride films the median was 0.8 too, but that range was 0.5 to 1.6, and it predicted the changes between one laboratory's films no better than assuming none. In–Zn and In–Ga–Zn oxides read 0.45 to 0.75, and no oxide of Hf or Zr could be checked. Other temperatures are nearly unchecked, and the cold values can be much lower still, as Si₃N₄'s was at 100 K.", "at_300_k_w_per_m_k": 0.869, "along_x_y_and_z_at_300_k_w_per_m_k": [0.922, 0.84, 0.845], "by_temperature_w_per_m_k": {"100 K": 0.389, "150 K": 0.569, "200 K": 0.703, "250 K": 0.8, "300 K": 0.869, "400 K": 0.956, "500 K": 1.0, "600 K": 1.03}}, "dielectric_response": {"method": "Perturbation theory in r²SCAN+rVV10 by our DFT code, on a shifted 2×2×2 mesh, with the ions' part from the harmonic modes at Γ. One soft mode can dominate that part in a cell.", "known_error": "These weren't themselves checked against measurements. In 356 oxide cells both constants were a median 2% above those of a method in VASP, whose static constant erred by about 25% against measured oxides. That one was 1.6 to 1.8 times too high for five of nine films with much La or Zr, and only 0.4 to 0.6 of the four highest measured constants, those of Nb₂O₅, SrTa₂O₆, LaLuO₃ and a bismuth borate.", "electronic_dielectric_constant": 5.52, "static_dielectric_constant": 35.5, "mean_born_charges_e": {"Bi": 4.65, "O": -2.72, "Ti": 5.15}}, "notes_on_the_results": {"remarks": ["One melt gave no relaxation. The relaxation stalled."]}, "run_times": ["r²SCAN+rVV10 relaxation, perturbation theory with a field and Allen–Feldman sums in our DFT code (102 atoms): 720 s on 16 vCPUs (AMD EPYC)."]}